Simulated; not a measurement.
{"series": "AlN with n In on cation sites, in a cell of 48 formula units, with the dopants in quasi-random arrangement 2, stress-free", "what_changes": "the number n", "about": "These values are gathered from the members' own records, and the series may have further members that aren't given here. A pair of members is compared in the methods that have both. The methods disagree on it if two put it in opposite orders, each by more than any stated margin, and it's otherwise too close to tell if one is within that margin. Signs are counted likewise. A percentage is null where the mean size is within the margin. Agreement between methods doesn't show that they're right.", "quantities": [{"quantity": "the rock salt phase's energy over the wurtzite phase's, in meV per formula unit", "methods_and_checks": ["DFT, from structures that the learned potential PET-MAD proposed. Each semilocal functional has its own relaxations, and any other method is a single point on those of r²SCAN+rVV10. Rock salt's cations are always quasi-random. The nearest checks against measurements follow, for r²SCAN+rVV10. The dopant's share past which rock salt is lower than wurtzite, against where it first appears in films: 33% off on 4 values (mark 25%). This missed our marks. It's 49% against 35 to 40% in AlScN, 37% against 58% in ZnMgO, and 19% against 30% in AlCrN."], "members": [{"member": "n = 0 (Al48N48)", "r²SCAN+rVV10": 300.9, "r²SCAN": 342.2, "PBEsol": 208.7, "LDA": 194.0, "HSE06": 290.4, "RPA@r²SCAN": 313.4}, {"member": "n = 4 (Al44In4N48)", "r²SCAN+rVV10": 393.5, "r²SCAN": 436.3, "PBEsol": 306.9, "LDA": 298.3, "HSE06": 392.4}, {"member": "n = 8 (Al40In8N48)", "r²SCAN+rVV10": 480.9, "r²SCAN": 524.8, "PBEsol": 399.5, "LDA": 396.3, "HSE06": 489.3}, {"member": "n = 12 (Al36In12N48)", "r²SCAN+rVV10": 527.8, "r²SCAN": 573.4, "PBEsol": 454.6, "LDA": 454.9, "HSE06": 546.8}], "agreement": {"margin": 2.0, "all methods": {"on_each_member's_sign": {"agree": 4, "disagree": 0}, "on_each_pair's_order": {"agree": 6, "disagree": 0}}, "r²SCAN against r²SCAN+rVV10": {"on_each_member's_sign": {"agree": 4, "disagree": 0}, "on_each_pair's_order": {"agree": 6, "disagree": 0}, "mean_difference": 43.4, "mean_absolute_difference_as_percent_of_the_mean_size": 10.2, "mean_absolute_difference_in_changes_between_members_as_percent_of_their_mean_size": 1.8}, "PBEsol against r²SCAN+rVV10": {"on_each_member's_sign": {"agree": 4, "disagree": 0}, "on_each_pair's_order": {"agree": 6, "disagree": 0}, "mean_difference": -83.3, "mean_absolute_difference_as_percent_of_the_mean_size": 19.6, "mean_absolute_difference_in_changes_between_members_as_percent_of_their_mean_size": 8.1}, "LDA against r²SCAN+rVV10": {"on_each_member's_sign": {"agree": 4, "disagree": 0}, "on_each_pair's_order": {"agree": 6, "disagree": 0}, "mean_difference": -89.9, "mean_absolute_difference_as_percent_of_the_mean_size": 21.1, "mean_absolute_difference_in_changes_between_members_as_percent_of_their_mean_size": 14.7}, "HSE06 against r²SCAN+rVV10": {"on_each_member's_sign": {"agree": 4, "disagree": 0}, "on_each_pair's_order": {"agree": 6, "disagree": 0}, "mean_difference": 3.95, "mean_absolute_difference_as_percent_of_the_mean_size": 2.3, "mean_absolute_difference_in_changes_between_members_as_percent_of_their_mean_size": 12.8}}}, {"quantity": "the wurtzite phase's gap, in eV", "methods_and_checks": ["DFT, from structures that the learned potential PET-MAD proposed. Each semilocal functional has its own relaxations, and any other method is a single point on those of r²SCAN+rVV10. The gap counts a defect's level. The nearest checks against measurements follow. The HSE06 gap, against AlScN, AlBN, AlYN and ZnMgO films: 12% off on 13 values (mark 10%); the changes are 39% off; 7 of 8 go the right way. This missed our marks."], "members": [{"member": "n = 0 (Al48N48)", "r²SCAN+rVV10": 4.89, "r²SCAN": 4.9, "PBEsol": 4.11, "LDA": 4.42, "HSE06": 5.63, "G₀W₀@r²SCAN": 6.42}, {"member": "n = 4 (Al44In4N48)", "r²SCAN+rVV10": 4.02, "r²SCAN": 4.03, "PBEsol": 3.37, "LDA": 3.61, "HSE06": 4.8}, {"member": "n = 8 (Al40In8N48)", "r²SCAN+rVV10": 3.42, "r²SCAN": 3.43, "PBEsol": 2.84, "LDA": 3.05, "HSE06": 4.2}, {"member": "n = 12 (Al36In12N48)", "r²SCAN+rVV10": 2.92, "r²SCAN": 2.93, "PBEsol": 2.4, "LDA": 2.59, "HSE06": 3.7}], "agreement": {"margin": 0.03, "all methods": {"on_each_member's_sign": {"agree": 4, "disagree": 0}, "on_each_pair's_order": {"agree": 6, "disagree": 0}}, "r²SCAN against r²SCAN+rVV10": {"on_each_member's_sign": {"agree": 4, "disagree": 0}, "on_each_pair's_order": {"agree": 6, "disagree": 0}, "mean_difference": 0.01, "mean_absolute_difference_as_percent_of_the_mean_size": 0.3, "mean_absolute_difference_in_changes_between_members_as_percent_of_their_mean_size": 0.0}, "PBEsol against r²SCAN+rVV10": {"on_each_member's_sign": {"agree": 4, "disagree": 0}, "on_each_pair's_order": {"agree": 6, "disagree": 0}, "mean_difference": -0.632, "mean_absolute_difference_as_percent_of_the_mean_size": 16.6, "mean_absolute_difference_in_changes_between_members_as_percent_of_their_mean_size": 13.1}, "LDA against r²SCAN+rVV10": {"on_each_member's_sign": {"agree": 4, "disagree": 0}, "on_each_pair's_order": {"agree": 6, "disagree": 0}, "mean_difference": -0.395, "mean_absolute_difference_as_percent_of_the_mean_size": 10.4, "mean_absolute_difference_in_changes_between_members_as_percent_of_their_mean_size": 7.1}, "HSE06 against r²SCAN+rVV10": {"on_each_member's_sign": {"agree": 4, "disagree": 0}, "on_each_pair's_order": {"agree": 6, "disagree": 0}, "mean_difference": 0.77, "mean_absolute_difference_as_percent_of_the_mean_size": 20.2, "mean_absolute_difference_in_changes_between_members_as_percent_of_their_mean_size": 1.8}}}, {"quantity": "the barrier to uniform reversal by the layered hexagonal structure, in meV per formula unit", "methods_and_checks": ["DFT, from structures that the learned potential PET-MAD proposed. Each semilocal functional has its own relaxations, and any other method is a single point on those of r²SCAN+rVV10. A barrier is its top over the starting state, so it leaves out the larger climb from any lower structure on the way. Barriers have no measured values. The nearest checks against measurements follow, for r²SCAN+rVV10. The steepest slope of a uniform reversal's energy against its polarisation, in stress-free cells, against alloy films' coercive fields: 4.0 times as large on 9 values (mark 50%). This missed our marks. In clamped AlScN it's 6 times. Films switch by nuclei and moving walls. That slope's relative changes, against those of coercive fields: the changes are 39% off; 12 of 14 go the right way. This met our marks."], "members": [{"member": "n = 0 (Al48N48)", "r²SCAN+rVV10": 226.2, "r²SCAN": 234.8, "PBEsol": 194.5, "LDA": 194.1, "HSE06": 223.6, "RPA@r²SCAN": 243.0}, {"member": "n = 4 (Al44In4N48)", "r²SCAN+rVV10": 267.0, "r²SCAN": 276.8, "PBEsol": 234.2, "LDA": 236.2, "HSE06": 266.3}, {"member": "n = 8 (Al40In8N48)", "r²SCAN+rVV10": 310.2, "r²SCAN": 319.6, "PBEsol": 277.6, "LDA": 281.3, "HSE06": 310.4}, {"member": "n = 12 (Al36In12N48)", "r²SCAN+rVV10": 326.2, "r²SCAN": 335.4, "PBEsol": 296.0, "LDA": 301.8, "HSE06": 328.6}], "agreement": {"margin": 2.0, "all methods": {"on_each_member's_sign": {"agree": 4, "disagree": 0}, "on_each_pair's_order": {"agree": 6, "disagree": 0}}, "r²SCAN against r²SCAN+rVV10": {"on_each_member's_sign": {"agree": 4, "disagree": 0}, "on_each_pair's_order": {"agree": 6, "disagree": 0}, "mean_difference": 9.25, "mean_absolute_difference_as_percent_of_the_mean_size": 3.3, "mean_absolute_difference_in_changes_between_members_as_percent_of_their_mean_size": 1.1}, "PBEsol against r²SCAN+rVV10": {"on_each_member's_sign": {"agree": 4, "disagree": 0}, "on_each_pair's_order": {"agree": 6, "disagree": 0}, "mean_difference": -31.8, "mean_absolute_difference_as_percent_of_the_mean_size": 11.3, "mean_absolute_difference_in_changes_between_members_as_percent_of_their_mean_size": 2.5}, "LDA against r²SCAN+rVV10": {"on_each_member's_sign": {"agree": 4, "disagree": 0}, "on_each_pair's_order": {"agree": 6, "disagree": 0}, "mean_difference": -29.0, "mean_absolute_difference_as_percent_of_the_mean_size": 10.3, "mean_absolute_difference_in_changes_between_members_as_percent_of_their_mean_size": 7.3}, "HSE06 against r²SCAN+rVV10": {"on_each_member's_sign": {"agree": 4, "disagree": 0}, "on_each_pair's_order": {"agree": 6, "disagree": 0}, "mean_difference": -0.175, "mean_absolute_difference_as_percent_of_the_mean_size": 0.5, "mean_absolute_difference_in_changes_between_members_as_percent_of_their_mean_size": 4.6}}}, {"quantity": "the barrier on the lowest free path found, in meV per formula unit", "methods_and_checks": ["DFT, from structures that the learned potential PET-MAD proposed. Each semilocal functional has its own relaxations, and any other method is a single point on those of r²SCAN+rVV10. A barrier is its top over the starting state, so it leaves out the larger climb from any lower structure on the way. On a free path the rows of atoms needn't reverse in step, so its barrier depends on the cell's size. The main method is r²SCAN+rVV10. The other methods have only the saddle that is highest in the main one. Barriers have no measured values. The nearest checks against measurements follow, for r²SCAN+rVV10. The steepest slope of a uniform reversal's energy against its polarisation, in stress-free cells, against alloy films' coercive fields: 4.0 times as large on 9 values (mark 50%). This missed our marks. In clamped AlScN it's 6 times. Films switch by nuclei and moving walls. That slope's relative changes, against those of coercive fields: the changes are 39% off; 12 of 14 go the right way. This met our marks."], "members": [{"member": "n = 0 (Al48N48)", "r²SCAN+rVV10": 95.0, "r²SCAN": 91.4, "PBEsol": 92.5, "LDA": 96.0, "HSE06": 92.0}, {"member": "n = 4 (Al44In4N48)", "r²SCAN+rVV10": 90.1, "r²SCAN": 86.2, "PBEsol": 88.0, "LDA": 91.8, "HSE06": 86.7}, {"member": "n = 8 (Al40In8N48)", "r²SCAN+rVV10": 94.6, "r²SCAN": 90.6, "PBEsol": 91.6, "LDA": 95.8, "HSE06": 90.6}, {"member": "n = 12 (Al36In12N48)", "r²SCAN+rVV10": 93.5, "r²SCAN": 89.3, "PBEsol": 90.5, "LDA": 94.9, "HSE06": 89.1}], "agreement": {"margin": 2.0, "all methods": {"on_each_member's_sign": {"agree": 4, "disagree": 0}, "on_each_pair's_order": {"agree": 3, "disagree": 0, "too_close_to_tell": 3}}, "r²SCAN against r²SCAN+rVV10": {"on_each_member's_sign": {"agree": 4, "disagree": 0}, "on_each_pair's_order": {"agree": 3, "disagree": 0, "too_close_to_tell": 3}, "mean_difference": -3.92, "mean_absolute_difference_as_percent_of_the_mean_size": 4.2, "mean_absolute_difference_in_changes_between_members_as_percent_of_their_mean_size": 12.0}, "PBEsol against r²SCAN+rVV10": {"on_each_member's_sign": {"agree": 4, "disagree": 0}, "on_each_pair's_order": {"agree": 3, "disagree": 0, "too_close_to_tell": 3}, "mean_difference": -2.65, "mean_absolute_difference_as_percent_of_the_mean_size": 2.8, "mean_absolute_difference_in_changes_between_members_as_percent_of_their_mean_size": 20.3}, "LDA against r²SCAN+rVV10": {"on_each_member's_sign": {"agree": 4, "disagree": 0}, "on_each_pair's_order": {"agree": 3, "disagree": 0, "too_close_to_tell": 3}, "mean_difference": 1.33, "mean_absolute_difference_as_percent_of_the_mean_size": 1.4, "mean_absolute_difference_in_changes_between_members_as_percent_of_their_mean_size": 14.6}, "HSE06 against r²SCAN+rVV10": {"on_each_member's_sign": {"agree": 4, "disagree": 0}, "on_each_pair's_order": {"agree": 3, "disagree": 0, "too_close_to_tell": 3}, "mean_difference": -3.7, "mean_absolute_difference_as_percent_of_the_mean_size": 4.0, "mean_absolute_difference_in_changes_between_members_as_percent_of_their_mean_size": 30.4}}}, {"quantity": "the polarisation that reverses by the layered hexagonal structure, in μC/cm²", "methods_and_checks": ["DFT, from structures that the learned potential PET-MAD proposed. Each semilocal functional has its own relaxations, and any other method is a single point on those of r²SCAN+rVV10. The nearest checks against measurements follow, for r²SCAN+rVV10. The polarisation, against the remanent one of AlScN, AlBN, AlYN, AlGdN, GaScN and ZnMgO films: 7% off on 15 values (mark 10%); the changes are 37% off; 6 of 6 go the right way. This met our marks."], "members": [{"member": "n = 0 (Al48N48)", "r²SCAN+rVV10": 135.0, "r²SCAN": 134.7, "PBEsol": 133.8, "LDA": 136.0}, {"member": "n = 4 (Al44In4N48)", "r²SCAN+rVV10": 132.7, "r²SCAN": 132.4, "PBEsol": 131.8, "LDA": 134.0}, {"member": "n = 8 (Al40In8N48)", "r²SCAN+rVV10": 130.4, "r²SCAN": 130.1, "PBEsol": 129.8, "LDA": 132.1}, {"member": "n = 12 (Al36In12N48)", "r²SCAN+rVV10": 127.5, "r²SCAN": 127.1, "PBEsol": 127.2, "LDA": 129.4}], "agreement": {"margin": 0.3, "all methods": {"on_each_member's_sign": {"agree": 4, "disagree": 0}, "on_each_pair's_order": {"agree": 6, "disagree": 0}}, "r²SCAN against r²SCAN+rVV10": {"on_each_member's_sign": {"agree": 4, "disagree": 0}, "on_each_pair's_order": {"agree": 6, "disagree": 0}, "mean_difference": -0.325, "mean_absolute_difference_as_percent_of_the_mean_size": 0.2, "mean_absolute_difference_in_changes_between_members_as_percent_of_their_mean_size": 1.2}, "PBEsol against r²SCAN+rVV10": {"on_each_member's_sign": {"agree": 4, "disagree": 0}, "on_each_pair's_order": {"agree": 6, "disagree": 0}, "mean_difference": -0.75, "mean_absolute_difference_as_percent_of_the_mean_size": 0.6, "mean_absolute_difference_in_changes_between_members_as_percent_of_their_mean_size": 12.1}, "LDA against r²SCAN+rVV10": {"on_each_member's_sign": {"agree": 4, "disagree": 0}, "on_each_pair's_order": {"agree": 6, "disagree": 0}, "mean_difference": 1.48, "mean_absolute_difference_as_percent_of_the_mean_size": 1.1, "mean_absolute_difference_in_changes_between_members_as_percent_of_their_mean_size": 12.5}}}]}